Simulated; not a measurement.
{"formula": "Ga3AlP4", "space_group": "P-43m", "property": "a dopant's or impurity's charge states, levels and formation energy", "of": {"defect": "Bi on Al's site"}, "series": ["Guests on Al's site in Ga3AlP4 (P-43m)", "Bi on Al's site in different crystals"], "results": {"r²SCAN": {"method": {"name": "r²SCAN supercell at one k-point, searched from several starting structures in PBEsol, corrected for its size, and set against HSE06's band edges, with the energies of the states that are stable or nearly so from a larger supercell of 96 atoms", "program": "VASP 6.6.1 for the supercells and the alignment of the band edges, and our DFT code for the host's permittivities, gap in HSE06 and competing phases, with our own scripts for the search, the relaxations and the size correction", "known_error": "As it's run here, against 16 measured levels of s and p elements on a site (12 in Si or Ge), this method was 0.09 eV off on average, or 7% of the gap (34% at worst), where guessing mid-gap is 31% off. That passed our mark. It gave no value for 2 more. The tests of the method as it's run here weren't blind: the calculation, and our rules for which values count, were refined after results on those cases had been seen, though nothing was fitted to them. Formation energies were checked only for 8 interstitial 3d metals in Si, and were 0.43 eV (16%) from measured ones on average, and mostly too low.", "formation_energies": "They are VASP's, all lowered by 0.02 eV, which is our DFT code's difference from it on single points at a charge of +1, each with its own elements. That is because VASP's PAW files here are lighter."}, "values": {"host_band_gap_in_HSE06_eV": 2.29, "stable_charges": [2, 1, 0], "transition_levels": [{"charges": "+2/+1", "above_valence_band_eV": 0.57, "below_conduction_band_eV": 1.72}, {"charges": "+1/0", "above_valence_band_eV": 1.2, "below_conduction_band_eV": 1.09}], "formation_energy_with_fermi_level_at_valence_band_top_eV": {"+2": 0.41, "+1": 0.97, "0": 2.17, "-1": 4.76, "-2": 7.55}, "formation_energy_with_fermi_level_in_mid_gap_eV": 2.11, "growth_for_these_energies": {"favours_the_defect": "most", "chemical_potentials_from_elements_at_0_K_eV": {"Bi": 0.0, "Al": -1.49}, "in_equilibrium_with": ["elemental Bi", "elemental P", "solid AlP from the Materials Project"]}, "unpaired_electrons": {"+2": 0, "+1": 1, "0": 0}, "capture_of_a_carrier": {"charge_before": 0, "captures": "hole", "zero_phonon_line_eV": 1.2, "relaxation_energy_eV": 0.12, "mean_phonon_energy_meV": null, "huang_rhys_factor": null, "classical_barrier_to_nonradiative_capture_eV": null, "emission_peak_if_radiative_eV": 1.08, "emission_width_at_300_K_eV": 0.19}}, "bader_charges": {"method": "Bader's partition of r²SCAN's density in our DFT code, on VASP's structures and spins, in units of e. They are usually much smaller than formal charges.", "by_the_cell's_charge": {"+2": {"guest": 0.8, "atom_that_it_replaces": 2.21, "nearest_neighbours": [{"element": "P", "count": 4, "mean_charge": -0.73, "in_the_perfect_crystal": -1.24}]}, "+1": {"guest": 0.82, "atom_that_it_replaces": 2.21, "nearest_neighbours": [{"element": "P", "count": 4, "mean_charge": -0.82, "in_the_perfect_crystal": -1.24}]}, "0": {"guest": 0.84, "atom_that_it_replaces": 2.21, "nearest_neighbours": [{"element": "P", "count": 4, "mean_charge": -0.92, "in_the_perfect_crystal": -1.24}]}}}, "second_code": {"method": "Our DFT code repeated the stable states in r²SCAN as single points on VASP's structures and spins, with its own PAW files and its own energies of the elements. It then searched each for a lower electronic state, with the spin free and the atoms held. The structures, the band edges, any change in a larger supercell and any hydrogen-like estimate are taken from the first calculation, so those aren't checked.", "levels_above_valence_band": {"(+2/+1)": {"VASP_eV": 0.57, "dft_eV": 0.59, "difference_as_percent_of_the_gap": 1.1}, "(+1/0)": {"VASP_eV": 1.2, "dft_eV": 1.21, "difference_as_percent_of_the_gap": 0.3}}, "formation_energy_from_the_elements_in_mid_gap": {"VASP_eV": 3.63, "dft_eV": 3.61, "difference_as_percent": -0.7}, "search_by_charge": {"+2": "It found no state more than 0.05 eV lower.", "+1": "It found no state more than 0.05 eV lower.", "0": "It found no state more than 0.05 eV lower."}}, "g0w0": {"method": "Our DFT code ran G₀W₀ from r²SCAN, without spin–orbit coupling, on the host's own cell, with a k-mesh of 3×3×3, and on the defect's closed shells, with the supercell's 48 sites and one k-point. A closed shell's quasiparticle gives the level with the atoms held, and our own code corrects that for the cell's size, taking its charge as a point. VASP's energy of the relaxation that follows is added where an electron leaves, and subtracted where one arrives. A level that takes several electrons at once is the mean of its steps. These levels weren't converged in the cell's size or checked against measurements, and a d or f level can depend strongly on the functional from which G₀W₀ starts.", "host's_gap_eV": 2.5, "levels": {"(+2/+1)": {"r²SCAN's_level_as_percent_of_HSE06's_gap": 25, "G₀W₀'s_level_above_its_valence_band_eV": 0.69, "as_percent_of_its_gap": 28, "steps": [{"from_charge": 2, "to_charge": 1, "G₀W₀'s_level_with_the_atoms_held_eV": 0.86, "r²SCAN's_relaxation_energy_eV": 0.18, "change_in_a_larger_supercell_eV": 0.01}]}, "(+1/0)": {"r²SCAN's_level_as_percent_of_HSE06's_gap": 52, "G₀W₀'s_level_above_its_valence_band_eV": 1.26, "as_percent_of_its_gap": 51, "steps": [{"from_charge": 0, "to_charge": 1, "G₀W₀'s_level_with_the_atoms_held_eV": 1.09, "r²SCAN's_relaxation_energy_eV": 0.12, "change_in_a_larger_supercell_eV": 0.05}]}}}}, "HSE06": {"method": {"name": "HSE06 supercell at one k-point, with the atoms relaxed from where r²SCAN left them after a search in PBEsol, and corrected for its size, with r²SCAN's changes of energy in a larger supercell of 96 atoms", "program": "Our DFT code, after the semilocal runs in VASP 6.6.1, with our own scripts for the search, the relaxations and the size correction", "known_error": "As it's run here, against 18 measured levels of s and p elements on a site (13 in Si or Ge), this method was 0.08 eV off on average, or 9% of the gap (36% at worst), and mostly too high, where guessing mid-gap is 32% off. That passed our mark. The tests of the method as it's run here weren't blind: the calculation, and our rules for which values count, were refined after results on those cases had been seen, though nothing was fitted to them."}, "values": {"host_band_gap_eV": 2.29, "stable_charges": [2, 1, 0], "transition_levels": [{"charges": "+2/+1", "above_valence_band_eV": 0.67, "below_conduction_band_eV": 1.62}, {"charges": "+1/0", "above_valence_band_eV": 1.23, "below_conduction_band_eV": 1.06}]}}, "DD-RSH-CAM": {"method": {"name": "DD-RSH-CAM supercell at one k-point, with the atoms relaxed from where r²SCAN left them after a search in PBEsol, and corrected for its size, with r²SCAN's changes of energy in a larger supercell of 96 atoms", "program": "Our DFT code, after the semilocal runs in VASP 6.6.1, with our own scripts for the search, the relaxations and the size correction", "known_error": "As it's run here, against 16 measured levels of s and p elements on a site (13 in Si or Ge), this method was 0.10 eV off on average, or 10% of the gap (42% at worst), and mostly too high, where guessing mid-gap is 31% off. That passed our mark. It gave no value for 2 more. The tests of the method as it's run here weren't blind: the calculation, and our rules for which values count, were refined after results on those cases had been seen, though nothing was fitted to them."}, "values": {"host_band_gap_eV": 2.37, "stable_charges": [2, 1, 0], "transition_levels": [{"charges": "+2/+1", "above_valence_band_eV": 0.78, "below_conduction_band_eV": 1.6}, {"charges": "+1/0", "above_valence_band_eV": 1.33, "below_conduction_band_eV": 1.05}], "capture_of_a_carrier": {"charge_before": 0, "captures": "hole", "zero_phonon_line_eV": 1.33, "relaxation_energy_eV": 0.15, "mean_phonon_energy_meV": 37, "huang_rhys_factor": 3.9, "classical_barrier_to_nonradiative_capture_eV": 2.4, "emission_peak_if_radiative_eV": 1.18, "emission_width_at_300_K_eV": 0.22}}}}, "formation_energy_from_the_elements_in_mid_gap": {"about": "The guest comes from its element at 0 K, and any atom that it replaces returns to its own, so no compound limits their chemical potentials. The Fermi level is in the middle of HSE06's gap, and each method has its own lowest charge there. The elements have r²SCAN's structures and magnetic orders in each method, but for weak moments and moves worth under 0.05 eV, and any change that r²SCAN found in a larger supercell is added in each. Unless it's noted otherwise, the r²SCAN and rev-vdW-DF2 values are VASP's, shifted by our DFT code's difference from it on single points in r²SCAN. The HSE06 value comes from the same code and supercells as its levels, with no dispersion forces. The rev-vdW-DF2 value comes from single points in VASP on r²SCAN's structures and spins, at each charge within 0.5 eV of the lowest in r²SCAN. HSE06's and rev-vdW-DF2's formation energies haven't been checked against measurements. The charge in mid-gap is +1 in r²SCAN, +1 in HSE06, 0 in rev-vdW-DF2.", "r²SCAN": {"program": "VASP, shifted towards our DFT code", "charge": 1, "energy_eV": 3.61}, "HSE06": {"program": "our DFT code", "charge": 1, "energy_eV": 3.69, "by_charge_with_fermi_level_at_valence_band_top_eV": {"+2": 1.88, "+1": 2.55, "0": 3.78}}, "rev-vdW-DF2": {"program": "VASP, shifted towards our DFT code", "charge": 0, "energy_eV": 3.48}, "agreement": {"on_the_sign": "they agree", "spread_eV": 0.21, "spread_as_percent_of_the_mean_size": 6}}, "explaining_quantities": {"about": "These are for the first supercell, and the charges that came out stable, except those whose energy is only an estimate. Each functional relaxes from the last one's structure, and stops once it's predicted to gain under 8 meV more (16 in r²SCAN, after its first step), so distances may be a few hundredths of an Å off its own minimum, or still the last one's. One k-point can split bonds that should be equal, by as much as 6% for a soft centre in a narrow gap, and so a splitting of that size doesn't show a real distortion. A guest's move off its site may be false too. Orbitals are Kohn–Sham ones at the supercell's one k-point, which misses the band edges, and count from that functional's own valence-band top with no correction for the cell's charge, so they aren't transition levels. The nearest atoms needn't all be bonded.", "host_band_edges_on_r²SCAN's_structure_with_the_mean_potentials_aligned": {"r²SCAN": {"valence_band_top_eV": 0.0, "conduction_band_bottom_eV": 1.89}, "HSE06": {"valence_band_top_eV": -0.26, "conduction_band_bottom_eV": 2.03}}, "host_static_permittivity_in_r²SCAN_principal_values": [10.9, 10.9, 10.9], "r²SCAN": {"moments_and_shares": "within VASP's atomic spheres", "nearest_atoms_of_the_replaced_atom_Å": {"P": [2.36, 2.36, 2.36, 2.36]}, "by_charge": {"+2": {"no_atom_moved_in_this_functional": true, "nearest_atoms_Å": {"P": [2.59, 2.59, 2.59, 2.59]}, "guest_off_its_site_Å": 0.01, "largest_move_of_a_host_atom_Å": 0.23, "the_cell's_moment_μB": 0, "highest_filled_orbital": {"eV": -0.77, "percent_on_the_guest": 1}, "lowest_empty_orbital": {"eV": 0.8, "percent_on_the_guest": 20}}, "+1": {"no_atom_moved_in_this_functional": true, "nearest_atoms_Å": {"P": [2.65, 2.65, 2.65, 2.65]}, "guest_off_its_site_Å": 0.02, "largest_move_of_a_host_atom_Å": 0.3, "the_cell's_moment_μB": 1, "moment_on_the_guest_μB": -0.01, "highest_filled_orbital": {"eV": 0.62, "percent_on_the_guest": 19}, "lowest_empty_orbital": {"eV": 1.12, "percent_on_the_guest": 19}}, "0": {"no_atom_moved_in_this_functional": true, "nearest_atoms_Å": {"P": [2.7, 2.7, 2.7, 2.71]}, "guest_off_its_site_Å": 0.02, "largest_move_of_a_host_atom_Å": 0.35, "the_cell's_moment_μB": 0, "highest_filled_orbital": {"eV": 0.97, "percent_on_the_guest": 18}, "lowest_empty_orbital": {"eV": 1.99, "percent_on_the_guest": 13}}}}, "HSE06": {"moments_and_shares": "Hirshfeld's and Voronoi's, in our DFT code", "nearest_atoms_of_the_replaced_atom_Å": {"P": [2.36, 2.36, 2.36, 2.36]}, "by_charge": {"+2": {"nearest_atoms_Å": {"P": [2.57, 2.57, 2.57, 2.57]}, "guest_off_its_site_Å": 0.0, "largest_move_of_a_host_atom_Å": 0.21, "the_cell's_moment_μB": 0, "highest_filled_orbital": {"eV": -0.81, "percent_on_the_guest": 1}, "lowest_empty_orbital": {"eV": 1.34, "percent_on_the_guest": 12}}, "+1": {"nearest_atoms_Å": {"P": [2.62, 2.62, 2.62, 2.63]}, "guest_off_its_site_Å": 0.0, "largest_move_of_a_host_atom_Å": 0.26, "the_cell's_moment_μB": 1, "moment_on_the_guest_μB": 0.07, "highest_filled_orbital": {"eV": 0.81, "percent_on_the_guest": 12}, "lowest_empty_orbital": {"eV": 1.59, "percent_on_the_guest": 12}}, "0": {"nearest_atoms_Å": {"P": [2.68, 2.68, 2.68, 2.69]}, "guest_off_its_site_Å": 0.01, "largest_move_of_a_host_atom_Å": 0.33, "the_cell's_moment_μB": 0, "highest_filled_orbital": {"eV": 1.08, "percent_on_the_guest": 11}, "lowest_empty_orbital": {"eV": 2.39, "percent_on_the_guest": 7}}}}, "DD-RSH-CAM": {"moments_and_shares": "Hirshfeld's and Voronoi's, in our DFT code", "nearest_atoms_of_the_replaced_atom_Å": {"P": [2.35, 2.35, 2.35, 2.35]}, "by_charge": {"+2": {"nearest_atoms_Å": {"P": [2.55, 2.55, 2.56, 2.56]}, "guest_off_its_site_Å": 0.0, "largest_move_of_a_host_atom_Å": 0.21, "the_cell's_moment_μB": 0, "highest_filled_orbital": {"eV": -0.79, "percent_on_the_guest": 1}, "lowest_empty_orbital": {"eV": 1.54, "percent_on_the_guest": 12}}, "+1": {"no_atom_moved_in_this_functional": true, "nearest_atoms_Å": {"P": [2.64, 2.64, 2.64, 2.64]}, "guest_off_its_site_Å": 0.02, "largest_move_of_a_host_atom_Å": 0.3, "the_cell's_moment_μB": 1, "moment_on_the_guest_μB": 0.07, "highest_filled_orbital": {"eV": 0.8, "percent_on_the_guest": 11}, "lowest_empty_orbital": {"eV": 1.71, "percent_on_the_guest": 11}}, "0": {"no_atom_moved_in_this_functional": true, "nearest_atoms_Å": {"P": [2.69, 2.69, 2.69, 2.7]}, "guest_off_its_site_Å": 0.02, "largest_move_of_a_host_atom_Å": 0.35, "the_cell's_moment_μB": 0, "highest_filled_orbital": {"eV": 1.09, "percent_on_the_guest": 11}, "lowest_empty_orbital": {"eV": 2.51, "percent_on_the_guest": 7}}}}}, "structure": {"host": {"relaxed_in": "r²SCAN", "relaxed_by": "our DFT code", "cell": {"a": 5.459}, "sites": [["Ga", "3c", 0, 0.5, 0.5], ["Al", "1a", 0, 0, 0], ["P", "4e", 0.25, 0.25, 0.25]], "starting_structure": "an ordered model of a disordered alloy, made by putting other elements into a structure from the Materials Project or the Crystallography Open Database and relaxing it with the learned potential PET-OMat"}, "defect_in_r²SCAN": {"supercell_vectors_Å": [[-5.459, -5.459, 5.459], [-5.459, 5.459, 5.459], [-5.459, 0.0, -10.919]], "the_16_nearest_atoms_from_the_guest_by_charge_Å": {"+2": [["P", 1.5, 1.49, 1.49], ["P", -1.5, 1.49, -1.49], ["P", -1.5, -1.49, 1.5], ["P", 1.5, -1.49, -1.5], ["Ga", -0.05, -2.77, -2.78], ["Ga", 0.06, -2.77, 2.78], ["Ga", -2.78, -2.77, -0.06], ["Ga", 2.78, -2.76, 0.06], ["Ga", -2.78, 0.06, 2.78], ["Ga", 2.78, 0.06, -2.77], ["Ga", 0.03, 2.79, -2.78], ["Ga", -2.79, -0.04, -2.79], ["Ga", -0.03, 2.79, 2.79], ["Ga", 2.79, -0.04, 2.79], ["Ga", 2.79, 2.79, -0.03], ["Ga", -2.79, 2.79, 0.04]], "+1": [["P", 1.51, -1.54, -1.54], ["P", -1.54, 1.52, -1.53], ["P", 1.53, 1.54, 1.53], ["P", -1.54, -1.54, 1.51], ["Ga", 2.77, 0.03, -2.77], ["Ga", -2.79, 0.03, 2.75], ["Ga", 2.78, -0.02, 2.78], ["Ga", 2.78, -2.78, 0.02], ["Ga", 0.02, -2.78, 2.78], ["Ga", 2.78, 2.79, -0.03], ["Ga", -0.03, 2.79, 2.78], ["Ga", -0.05, -2.78, -2.8], ["Ga", 0.0, 2.79, -2.79], ["Ga", -2.8, -2.78, -0.05], ["Ga", -2.8, 2.79, 0.01], ["Ga", -2.8, -0.02, -2.8]], "0": [["P", 1.54, -1.57, -1.56], ["P", -1.55, 1.56, -1.56], ["P", 1.56, 1.58, 1.55], ["P", -1.56, -1.59, 1.54], ["Ga", -2.78, 0.01, 2.74], ["Ga", 2.77, 0.01, -2.77], ["Ga", 2.78, 0.01, 2.77], ["Ga", 0.01, -2.79, 2.77], ["Ga", -0.01, 2.8, 2.77], ["Ga", 2.79, -2.79, -0.01], ["Ga", -2.79, 0.0, -2.8], ["Ga", -2.79, 2.79, -0.01], ["Ga", 2.79, 2.8, -0.02], ["Ga", 0.0, 2.79, -2.8], ["Ga", -0.02, -2.78, -2.81], ["Ga", -2.8, -2.79, -0.03]]}}}, "notes": {"on all the methods": ["Charges from +2 to −2 were calculated, in a supercell of 48 atoms whose images lie 9.5 Å apart. There, at one mean-value k-point, away from Γ, VASP relaxed 50 defect structures with PBEsol, and then, with r²SCAN, the best at each charge that the defect held. A relaxation stops, often at its first step in the second functional, once it is predicted to gain under 4 meV more in the first or 8 meV in the second (16 after its first step), and that gain is counted. One that runs out of steps may have up to 50 meV left. The size correction (after Kumagai and Oba) uses a static permittivity of 10.9. Of the structures in PBEsol, 28 began from random distortions, at charges of +2, +1, 0, −1 and −2. Where PBEsol left other forms near the best there, the lowest few were relaxed in r²SCAN too. Last, three in PBEsol began from the best structure of a nearby charge. That stage found no clearly lower state that is counted.", "Spin–orbit coupling is left out, and could move a level in the 6p shell of Bi by half an eV or more, though hardly one in its 6s shell.", "Only the nearest neighbours are listed, so longer bonds may be left out.", "Every value leaves out spin–orbit coupling, which in r²SCAN narrows the host's gap by 0.02 eV (1%).", "The host was relaxed with its symmetry kept. On a coarser k-mesh that both codes took, VASP's gap with the supercell's PAW files differs from our DFT code's in HSE06 by +0.000 eV (+0.0%), and in DD-RSH-CAM by +0.007 eV (+0.3%).", "DD-RSH-CAM's share of exact exchange comes from the electronic permittivity in r²SCAN, and wasn't made self-consistent. Fitted to the screening in the random-phase approximation on r²SCAN's bands, its inverse range is 1.25 Å⁻¹.", "The search can still miss a lower structure. In 91 settled defects of a random sample, twelve further random starting structures at each charge that they held lowered the least energy at some Fermi level by over 0.1 eV in 11, in r²SCAN's first supercell. The median of those falls was 0.4 eV (17% of the gap), and the largest 1.9 eV. Counting unstable charges too, 27 of 424 states fell by over 0.1 eV. This record's values include no such further random structures.", "To scale any error here, 0.1 eV is 4.4% of this crystal's gap in HSE06. The tests and other runs of ours that the methods' notes cite mostly used earlier builds of the programs."], "on r²SCAN": ["Aligned by the mean electrostatic potential, HSE06's valence-band top lies 0.26 eV below r²SCAN's, and its conduction-band bottom 0.14 eV above r²SCAN's, whose gap is 1.89 eV with the supercell's settings. Unless it is said below, a deep level stays put while those edges move, so its depth changes by that edge's shift.", "With r²SCAN, VASP also relaxed the states that are stable or nearly so in a larger supercell, of 96 atoms whose images lie 13.4 Å apart, and corrected them likewise. That changed their energies by −0.05 eV at +2, −0.04 eV at +1, +0.02 eV at 0, +0.16 eV at −1 and +0.43 eV at −2. The results include those changes, while the structures and the relaxation that follows a capture are the first cell's. Any other charge takes the change of the nearest one that was repeated. Counting from the valence-band top, the first cell alone gave (+2/+1) at 0.55 eV; (+1/0) at 1.15 eV.", "Where one more hole or electron leaves the structure and the other spins much as they were, the number of such carriers that are taken to move with their band edge grows by at most one, and beyond the stable charges it doesn't fall. ", "No negative state was found to be stable in the gap (though the crossing (0/−1) lies only 0.31 eV inside the conduction band).", "At a charge of +2, it has 4 P at 2.59 Å, where Al had 4 P at 2.36 Å. At a charge of +1, with one unpaired electron and 80% of the atoms' spin on four P, it has 4 P at 2.65 Å, where Al had 4 P at 2.36 Å. At a charge of 0, it has 4 P at 2.70 Å, where Al had 4 P at 2.36 Å.", "These energies put the crystal 3 meV per atom above its competing phases of other formulas, which is within the functional's error, so it is taken as level with them, which narrows the chemical potentials' range or fixes them.", "At a charge of 0 the defect can capture a hole from the valence-band top, which frees 1.20 eV. The atoms then move, by 1.0 amu^½ Å in mass-weighted distance, and give 0.12 eV to phonons, so the emission peaks at 1.08 eV. Of that relaxation, 0.04 eV is the correction for the cell's size, mostly for the ions' polarisation beyond it. The motion and its forces are only those within the cell. They relax too little within the cell for the phonons' energy to be told from noise, but by a classical estimate the band is 0.19 eV wide at half its height at 300 K. As it came, that energy is 36 meV, for a Huang–Rhys factor of 3.3, which is only for information. The two states' parabolas cross 2.4 eV up, which is the classical barrier to capture without light. Any error in HSE06's gap passes into these energies. With so little relaxation the barrier can't be told from noise either. In our tests of an earlier version of this method in GaN, emission peaks were 0.15 to 0.9 eV too low, or 4 to 26% of its gap.", "At a charge of −1 and −2, where it isn't stable, the last carriers may be the band's own, which only so small a cell holds near the defect.", "The chemical potentials rest on energies at 0 K in r²SCAN, by our DFT code, of the elements, the host and any competing phases, each relaxed within its symmetry and searched for lower magnetic states in small cells. Those phases were picked from lists of known and predicted crystals by earlier calculations and learned potentials' estimates, so one may have been missed. Unmeasured cells that seem to be only the host with a little of the guest weren't counted."], "on HSE06": ["Our DFT code then relaxed the perfect cell and five of the defect's structures in HSE06, on the same lattice. The perfect cell's atoms hardly moved. The valence-band top and the gap of 2.29 eV are HSE06's by our DFT code for the crystal's own cell, whose atoms were relaxed likewise, but on a k-mesh and with its symmetry kept. That hardly changed the gap.", "At each structure's end our DFT code searched for a lower electronic state, with the net spin free. The atoms were held in that search, so it can miss a state that is lower only once they have moved. For the states that count it found none more than 0.03 eV lower.", "With r²SCAN, VASP also relaxed the states that are stable or nearly so in a larger supercell, of 96 atoms whose images lie 13.4 Å apart, and corrected them likewise. That changed their energies by −0.05 eV at +2, −0.04 eV at +1, +0.02 eV at 0, +0.16 eV at −1 and +0.43 eV at −2. HSE06 wasn't run in that cell, and its energies at those charges are given the same changes. Any other charge takes the change of the nearest one that was repeated.", "No negative state was found to be stable in the gap (though the crossing (0/−1) lies only 0.20 eV inside the conduction band).", "Counting from the valence-band top, the study from r²SCAN's energies, in the same gap, has (+2/+1) at 0.57 eV; (+1/0) at 1.20 eV.", "At a charge of +2, it has 4 P at 2.57 Å, where Al had 4 P at 2.36 Å. At a charge of +1, with one unpaired electron and 72% of the atoms' spin on four P and one Bi, it has 4 P at 2.62 Å, where Al had 4 P at 2.36 Å. At a charge of 0, it has 4 P at 2.68 Å, where Al had 4 P at 2.36 Å.", "At a charge of −2 it can rearrange, but the best such structure that was found misses being stable by 0.70 eV where it comes nearest: it has 4 P at 2.66 to 3.01 Å, where Al had 4 P at 2.36 Å, and lies 0.7 Å off the site.", "The defect's own relaxation in HSE06 gained 0.01 eV at +2, 0.01 eV at +1, 0.00 eV at 0, 0.01 eV at −1 and 0.02 eV at −2.", "Of that relaxation, 0.04 eV is the correction for the cell's size, mostly for the ions' polarisation beyond it. The motion and its forces are only those within the cell. By the forces that set off that motion, the phonons' mean energy is 37 meV, and so the Huang–Rhys factor is 3.7. That makes the band 0.17 eV wide at half its height in the cold, and 0.21 eV at 300 K. The two states' parabolas cross 2.2 eV up, which is the classical barrier to capture without light. Any error in HSE06's gap passes into these energies. Stiff modes rule the phonons' mean energy, so the Huang–Rhys factor is a lower bound. This hybrid's light, as it's calculated here, wasn't checked against measurement."], "on DD-RSH-CAM": ["Our DFT code then relaxed the perfect cell and five of the defect's structures in DD-RSH-CAM, on the same lattice. The perfect cell's atoms moved by up to 0.01 Å, which gained 0.01 eV, and the defect's structures were given the same moves beforehand. The valence-band top and the gap of 2.38 eV are DD-RSH-CAM's by our DFT code for the crystal's own cell, whose atoms were relaxed likewise, but on a k-mesh and with its symmetry kept. That widened the gap by 0.01 eV. DD-RSH-CAM's share of exact exchange falls from 100% at short range to 11% at long range, which is the inverse of the crystal's electronic permittivity, and is half way between at 0.4 Å.", "At each structure's end our DFT code searched for a lower electronic state, with the net spin free. The atoms were held in that search, so it can miss a state that is lower only once they have moved. For the states that count it found none more than 0.03 eV lower.", "With r²SCAN, VASP also relaxed the states that are stable or nearly so in a larger supercell, of 96 atoms whose images lie 13.4 Å apart, and corrected them likewise. That changed their energies by −0.05 eV at +2, −0.04 eV at +1, +0.02 eV at 0, +0.16 eV at −1 and +0.43 eV at −2. DD-RSH-CAM wasn't run in that cell, and its energies at those charges are given the same changes. Any other charge takes the change of the nearest one that was repeated.", "As the Fermi level rises through the gap, the defect's charge goes from +2 to +1, then 0. (+2/+1) lies 0.78 eV above the valence-band top and 1.60 eV below the conduction-band bottom. (+1/0) lies 1.33 eV above the valence-band top and 1.05 eV below the conduction-band bottom. No negative state was found to be stable in the gap (though the crossing (0/−1) lies only 0.14 eV inside the conduction band).", "Counting from the valence-band top, the study from r²SCAN's energies, in HSE06's gap of 2.3 eV, has (+2/+1) at 0.57 eV; (+1/0) at 1.20 eV.", "At a charge of +2, it has 4 P at 2.56 Å, where Al had 4 P at 2.35 Å. At a charge of +1, with one unpaired electron and 72% of the atoms' spin on four P and one Bi, it has 4 P at 2.64 Å, where Al had 4 P at 2.35 Å. At a charge of 0, it has 4 P at 2.69 Å, where Al had 4 P at 2.35 Å.", "At a charge of −2 it can rearrange, but the best such structure that was found misses being stable by 0.57 eV where it comes nearest: it has 4 P at 2.66 to 2.95 Å, where Al had 4 P at 2.35 Å, and lies 0.6 Å off the site.", "The defect's own relaxation in DD-RSH-CAM gained 0.01 eV at +2, 0.00 eV at +1, 0.00 eV at 0, 0.01 eV at −1 and 0.02 eV at −2.", "At a charge of 0 the defect can capture a hole from the valence-band top, which frees 1.33 eV. The atoms then move, by 1.0 amu^½ Å in mass-weighted distance, and give 0.15 eV to phonons, so the emission peaks at 1.18 eV. Of that relaxation, 0.04 eV is the correction for the cell's size, mostly for the ions' polarisation beyond it. The motion and its forces are only those within the cell. By the forces that set off that motion, the phonons' mean energy is 37 meV, and so the Huang–Rhys factor is 3.9. That makes the band 0.17 eV wide at half its height in the cold, and 0.22 eV at 300 K. The two states' parabolas cross 2.4 eV up, which is the classical barrier to capture without light. Any error in DD-RSH-CAM's gap passes into these energies. Stiff modes rule the phonons' mean energy, so the Huang–Rhys factor is a lower bound. This hybrid's light, as it's calculated here, wasn't checked against measurement."]}, "run_times": ["HSE06 single point, with a search for lower states, in our DFT code, 2 runs (48 atoms): 96 to 111 s each on 8 vCPUs (AMD EPYC).", "HSE06 relaxation, with a search for lower states, in our DFT code, 6 runs (48 atoms): 35 to 420 s each on 8 vCPUs (AMD EPYC, Intel Xeon).", "HSE06 band edges of the host in our DFT code (8 atoms): 6 s on 16 vCPUs (AMD EPYC).", "HSE06 relaxation of the host's own cell in our DFT code (8 atoms): 9 s on 8 vCPUs (AMD EPYC).", "HSE06 band edges of the host in our DFT code (8 atoms): 7 s on 8 vCPUs (AMD EPYC).", "DD-RSH-CAM single point, with a search for lower states, in our DFT code, 2 runs (48 atoms): 88 to 144 s each on 8 vCPUs (AMD EPYC, Intel Xeon).", "DD-RSH-CAM relaxation, with a search for lower states, in our DFT code, 6 runs (48 atoms): 55 to 466 s each on 8 vCPUs (AMD EPYC, Intel Xeon).", "DD-RSH-CAM band edges of the host in our DFT code (8 atoms): 7 s on 16 vCPUs (AMD EPYC).", "DD-RSH-CAM relaxation of the host's own cell in our DFT code (8 atoms): 35 s on 8 vCPUs (Intel Xeon).", "DD-RSH-CAM band edges of the host in our DFT code (8 atoms): 15 s on 8 vCPUs (AMD EPYC).", "HSE06 single point of a reference in our DFT code, 2 runs (1 to 2 atoms): 11 to 16 s each on 8 vCPUs (AMD EPYC).", "r²SCAN single point, with a search for lower states, in our DFT code, 4 runs (48 atoms): 21 to 53 s each on 8 vCPUs (AMD EPYC, Intel Xeon).", "r²SCAN single point of a reference in our DFT code, 2 runs (1 to 2 atoms): 6 to 7 s each on 8 vCPUs (AMD EPYC, Intel Xeon).", "G₀W₀ of the host in our DFT code (8 atoms): 8 s on 16 vCPUs (AMD EPYC).", "G₀W₀ of a doped supercell in our DFT code, 2 runs (48 atoms): 23 to 49 s each on 16 vCPUs (Intel Xeon)."]}